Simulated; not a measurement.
{"series": "Ions by the loss of H from SnH₄₋ₙFₙ, in the gas", "what_changes": "the number of H ligands that F replaces, n", "about": "These values are gathered from the members' own records, and the series may have further members that aren't given here. A pair of members is compared in the methods that have both. The methods disagree on it if two put it in opposite orders, each by more than any stated margin, and it's otherwise too close to tell if one is within that margin. Signs are counted likewise. A percentage is null where the mean size is within the margin. Agreement between methods doesn't show that they're right.", "quantities": [{"quantity": "the threshold at 0 K of dissociative attachment, with the electron on what is lost, in eV", "methods_and_checks": ["A threshold is the least energy that an electron has to bring for the parts at rest, with no barrier or resonance calculated, and a negative one means that the step gives out energy. Single points in PySCF, in a triple-zeta basis with diffuse functions (quadruple zeta for CCSD(T)), on ωB97X-D3(BJ) structures, with a shared spin–orbit shift and, unless the value is vertical, zero-point energy. A member may never have been made. Each ion has the lowest form that any start reached. Other isomers weren't searched for, and may lie lower. Thresholds of attachment aren't checked against measurements."], "members": [{"member": "e⁻ + SnH3F → SnH2F + H⁻", "ωB97M-V": 2.41, "PBE0-D3(BJ)": 2.47, "r²SCAN-D4": 2.37, "B2GP-PLYP-D3(BJ)": 2.6, "CCSD(T)": 2.49}, {"member": "e⁻ + SnH2F2 → SnHF2 + H⁻", "ωB97M-V": 2.32, "PBE0-D3(BJ)": 2.37, "r²SCAN-D4": 2.25, "B2GP-PLYP-D3(BJ)": 2.5, "CCSD(T)": 2.42}], "agreement": {"margin": 0.05, "all methods": {"on_each_member's_sign": {"agree": 2, "disagree": 0}, "on_each_pair's_order": {"agree": 1, "disagree": 0}}, "PBE0-D3(BJ) against ωB97M-V": {"on_each_member's_sign": {"agree": 2, "disagree": 0}, "on_each_pair's_order": {"agree": 1, "disagree": 0}, "mean_difference": 0.055, "mean_absolute_difference_as_percent_of_the_mean_size": 2.3, "mean_absolute_difference_in_changes_between_members_as_percent_of_their_mean_size": 11.1}, "r²SCAN-D4 against ωB97M-V": {"on_each_member's_sign": {"agree": 2, "disagree": 0}, "on_each_pair's_order": {"agree": 1, "disagree": 0}, "mean_difference": -0.055, "mean_absolute_difference_as_percent_of_the_mean_size": 2.3, "mean_absolute_difference_in_changes_between_members_as_percent_of_their_mean_size": 33.3}, "B2GP-PLYP-D3(BJ) against ωB97M-V": {"on_each_member's_sign": {"agree": 2, "disagree": 0}, "on_each_pair's_order": {"agree": 1, "disagree": 0}, "mean_difference": 0.185, "mean_absolute_difference_as_percent_of_the_mean_size": 7.8, "mean_absolute_difference_in_changes_between_members_as_percent_of_their_mean_size": 11.1}, "CCSD(T) against ωB97M-V": {"on_each_member's_sign": {"agree": 2, "disagree": 0}, "on_each_pair's_order": {"agree": 1, "disagree": 0}, "mean_difference": 0.09, "mean_absolute_difference_as_percent_of_the_mean_size": 3.8, "mean_absolute_difference_in_changes_between_members_as_percent_of_their_mean_size": 22.2}}}, {"quantity": "the threshold at 0 K of dissociative ionisation, in eV", "methods_and_checks": ["A threshold is the least energy that an electron has to bring for the parts at rest, with no barrier or resonance calculated, and a negative one means that the step gives out energy. Single points in PySCF, in a triple-zeta basis with diffuse functions (quadruple zeta for CCSD(T)), on ωB97X-D3(BJ) structures, with a shared spin–orbit shift and, unless the value is vertical, zero-point energy. A member may never have been made. Each ion has the lowest form that any start reached. Other isomers weren't searched for, and may lie lower. The check that follows covers only the members that are marked as within it. On 16 measured thresholds of dissociative ionisation (of halomethanes, three hydrides and three carbonyls), ωB97M-V is off by a mean of 0.25 eV (2.1%), which passes the limit of 3% that was set beforehand, as do its trends."], "members": [{"member": "e⁻ + SnH3F → SnH2F⁺ + H + 2 e⁻", "ωB97M-V": 11.21, "PBE0-D3(BJ)": 11.14, "r²SCAN-D4": 11.22, "B2GP-PLYP-D3(BJ)": 11.15, "CCSD(T)": 11.26}, {"member": "e⁻ + SnH2F2 → SnHF2⁺ + H + 2 e⁻", "ωB97M-V": 12.01, "PBE0-D3(BJ)": 11.92, "r²SCAN-D4": 11.96, "B2GP-PLYP-D3(BJ)": 11.96, "CCSD(T)": 12.05}], "agreement": {"margin": 0.05, "all methods": {"on_each_member's_sign": {"agree": 2, "disagree": 0}, "on_each_pair's_order": {"agree": 1, "disagree": 0}}, "PBE0-D3(BJ) against ωB97M-V": {"on_each_member's_sign": {"agree": 2, "disagree": 0}, "on_each_pair's_order": {"agree": 1, "disagree": 0}, "mean_difference": -0.08, "mean_absolute_difference_as_percent_of_the_mean_size": 0.7, "mean_absolute_difference_in_changes_between_members_as_percent_of_their_mean_size": 2.5}, "r²SCAN-D4 against ωB97M-V": {"on_each_member's_sign": {"agree": 2, "disagree": 0}, "on_each_pair's_order": {"agree": 1, "disagree": 0}, "mean_difference": -0.02, "mean_absolute_difference_as_percent_of_the_mean_size": 0.3, "mean_absolute_difference_in_changes_between_members_as_percent_of_their_mean_size": 7.5}, "B2GP-PLYP-D3(BJ) against ωB97M-V": {"on_each_member's_sign": {"agree": 2, "disagree": 0}, "on_each_pair's_order": {"agree": 1, "disagree": 0}, "mean_difference": -0.055, "mean_absolute_difference_as_percent_of_the_mean_size": 0.5, "mean_absolute_difference_in_changes_between_members_as_percent_of_their_mean_size": 1.3}, "CCSD(T) against ωB97M-V": {"on_each_member's_sign": {"agree": 2, "disagree": 0}, "on_each_pair's_order": {"agree": 1, "disagree": 0}, "mean_difference": 0.045, "mean_absolute_difference_as_percent_of_the_mean_size": 0.4, "mean_absolute_difference_in_changes_between_members_as_percent_of_their_mean_size": 1.2}}}, {"quantity": "the threshold at 0 K of dissociative attachment, with the electron on what remains, in eV", "methods_and_checks": ["A threshold is the least energy that an electron has to bring for the parts at rest, with no barrier or resonance calculated, and a negative one means that the step gives out energy. Single points in PySCF, in a triple-zeta basis with diffuse functions (quadruple zeta for CCSD(T)), on ωB97X-D3(BJ) structures, with a shared spin–orbit shift and, unless the value is vertical, zero-point energy. A member may never have been made. Each ion has the lowest form that any start reached. Other isomers weren't searched for, and may lie lower. Thresholds of attachment aren't checked against measurements."], "members": [{"member": "e⁻ + SnH3F → SnH2F⁻ + H", "ωB97M-V": 0.82, "PBE0-D3(BJ)": 0.77, "r²SCAN-D4": 0.77, "B2GP-PLYP-D3(BJ)": 0.78, "CCSD(T)": 0.83}, {"member": "e⁻ + SnH2F2 → SnHF2⁻ + H", "ωB97M-V": 0.08, "PBE0-D3(BJ)": 0.04, "r²SCAN-D4": 0.06, "B2GP-PLYP-D3(BJ)": 0.0, "CCSD(T)": 0.11}], "agreement": {"margin": 0.05, "all methods": {"on_each_member's_sign": {"agree": 1, "disagree": 0, "too_close_to_tell": 1}, "on_each_pair's_order": {"agree": 1, "disagree": 0}}, "PBE0-D3(BJ) against ωB97M-V": {"on_each_member's_sign": {"agree": 1, "disagree": 0, "too_close_to_tell": 1}, "on_each_pair's_order": {"agree": 1, "disagree": 0}, "mean_difference": -0.045, "mean_absolute_difference_as_percent_of_the_mean_size": 10.0, "mean_absolute_difference_in_changes_between_members_as_percent_of_their_mean_size": 1.4}, "r²SCAN-D4 against ωB97M-V": {"on_each_member's_sign": {"agree": 2, "disagree": 0}, "on_each_pair's_order": {"agree": 1, "disagree": 0}, "mean_difference": -0.035, "mean_absolute_difference_as_percent_of_the_mean_size": 7.8, "mean_absolute_difference_in_changes_between_members_as_percent_of_their_mean_size": 4.1}, "B2GP-PLYP-D3(BJ) against ωB97M-V": {"on_each_member's_sign": {"agree": 1, "disagree": 0, "too_close_to_tell": 1}, "on_each_pair's_order": {"agree": 1, "disagree": 0}, "mean_difference": -0.06, "mean_absolute_difference_as_percent_of_the_mean_size": 13.3, "mean_absolute_difference_in_changes_between_members_as_percent_of_their_mean_size": 5.4}, "CCSD(T) against ωB97M-V": {"on_each_member's_sign": {"agree": 2, "disagree": 0}, "on_each_pair's_order": {"agree": 1, "disagree": 0}, "mean_difference": 0.02, "mean_absolute_difference_as_percent_of_the_mean_size": 4.4, "mean_absolute_difference_in_changes_between_members_as_percent_of_their_mean_size": 2.7}}}]}